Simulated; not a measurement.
{"formula": "Sb4Te3", "space_group": "R-3m", "property": "core-level shift in X-ray photoemission", "of": {"line": "Sb 3d", "reference": "antimony, in space group 166"}, "method": {"name": "r²SCAN without spin–orbit coupling, with a core electron lifted to the Fermi level on one atom in a supercell of 224 atoms, and the valence electrons relaxed (ΔSCF). Our own script subtracts the reference crystal's result", "program": "VASP 6.6.1", "known_error": "In our tests on 43 lines of metals it missed the measured shifts by 0.3 eV on average, and Pd's and Pt's in intermetallics were about 0.6 too high."}, "notes": ["The sites of Sb are numbered as the structure lists them, and a value without a site is the mean over its atoms.", "A positive shift is a higher binding energy than the reference's. The initial-state part is from the level's depth in the ground state, and the screening part is positive where the hole is screened less well than in the reference. Satellites, vibrations and surfaces are left out.", "The level's depth is from the crystal's own cell, and the screening part from two runs of the supercell with the same settings, with the hole and without. There the hole's atom is a species of its own, and the others may have softer PAW files.", "The reference was calculated at its measured structure."], "caution": "The crystal's structure or ground state is in some doubt; see the notes after the results.", "values": {"binding_energy_from_the_fermi_level_eV": 528.52, "binding_energy_shift_eV": 0.32, "initial_state_part_eV": 0.22, "screening_part_eV": 0.1, "binding_energy_from_the_fermi_level_by_site_eV": {"Sb1": 528.13, "Sb2": 528.84, "Sb3": 528.22, "Sb4": 528.91}, "binding_energy_shift_by_site_eV": {"Sb1": -0.07, "Sb2": 0.64, "Sb3": 0.02, "Sb4": 0.71}, "initial_state_part_by_site_eV": {"Sb1": -0.16, "Sb2": 0.57, "Sb3": -0.12, "Sb4": 0.6}, "screening_part_by_site_eV": {"Sb1": 0.09, "Sb2": 0.07, "Sb3": 0.13, "Sb4": 0.11}, "counted_from": "the Fermi level", "reference_counted_from": "the Fermi level"}, "structure": {"cell": {"a": 4.302, "c": 84.317}, "sites": [["Sb", "6c", 0, 0, 0.0319], ["Sb", "6c", 0, 0, 0.2507], ["Sb", "6c", 0, 0, 0.3195], ["Sb", "6c", 0, 0, 0.4626], ["Te", "6c", 0, 0, 0.1058], ["Te", "6c", 0, 0, 0.1841], ["Te", "6c", 0, 0, 0.3958]], "relaxed_in": "r²SCAN+rVV10", "starting_structure": "a measured one from the Crystallography Open Database"}, "ground_state": {"method": "r²SCAN+rVV10", "program": "our DFT code", "energy_above_hull_meV_per_atom": 1, "magnetic_order": "none"}, "notes_on_the_results": {"notes": ["The remaining notes are on the crystal's structure and ground state.", "The ground state's bands, in r²SCAN+rVV10, touch or overlap only slightly, and that functional can close a real gap."]}, "run_times": {"this_property": ["VASP, r²SCAN ground state with its core levels, 2 runs: 48 s (2 atoms, 3,584 k-points) and 11 min (14 atoms, 256 k-points) on 16 vCPUs.", "VASP, r²SCAN ΔSCF core-level binding energy from a ground state and a core-hole run, 5 runs: from 2.2 min (32 atoms, 3×3×3 k-mesh) to 2.4 h (224 atoms, 4 k-points) on 16 vCPUs, summing to 8.4 h.", "Together these used 137 vCPU-hours.", "Its runs, timed or not, include those on its reference."]}}